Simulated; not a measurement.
{"formula": "Ba2ZnO3", "space_group": "C2/c", "property": "core-level binding energy in X-ray photoemission", "of": {"line": "Ba 3d5/2"}, "method": {"name": "HSE06 without the valence electrons' spin–orbit coupling, with a core electron taken out of one atom in a supercell of 72 atoms, and the valence electrons relaxed (ΔSCF)", "program": "dft", "known_error": "In our tests without moments, this calculation in HSE06 put 15 measured lines of elements past Ti too low by 0.4 to 2.8 eV, and in our runs it put the 3d lines of Ba and Cs about 5 eV below estimates that add r²SCAN's shift to the metal's measured line, so only differences between one element's crystals should be set against measurements."}, "notes": ["The hole leaves the supercell charged. The DFT code adds 0.47 eV for its periodic images, with the electrons' permittivity of 3.9 to 4.1 that it gives in r²SCAN.", "Counted from the valence band's top, an energy tells as much of that top as of the atom's charge, and a spectrum that is counted from the Fermi level would lie higher.", "The sites of Ba are numbered as the structure lists them, and a value without a site is the mean over its atoms.", "The energies are the calculation's own, with no measured line to set their scale. In the supercell, the DFT code's search for a lower state of the electrons was off. Satellites, vibrations and surfaces are left out.", "The remaining notes are on the crystal's structure and ground state.", "The gap in r²SCAN is typically 20 to 30% too narrow, by our tests."], "structure": {"cell": {"a": 5.849, "b": 11.374, "c": 12.585, "beta": 93.29}, "sites": [["Ba", "8f", 0.2336, 0.2051, 0.3474], ["Ba", "8f", 0.2409, 0.1037, 0.925], ["Zn", "8f", 0.2294, 0.4983, 0.8362], ["O", "4e", 0, 0.003, 0.25], ["O", "4e", 0, 0.4063, 0.25], ["O", "8f", 0.1818, 0.3297, 0.8669], ["O", "8f", 0.2271, 0.0985, 0.5352]], "relaxed_in": "r²SCAN", "starting_structure": "a measured one from the Crystallography Open Database"}, "values": {"binding_energy_from_the_valence_band_top_eV": 773.58, "binding_energy_from_the_valence_band_top_by_site_eV": {"Ba1": 773.68, "Ba2": 773.49}, "counted_from": "the valence band's top"}, "ground_state": {"method": "r²SCAN", "program": "dft", "energy_above_hull_meV_per_atom": 0, "magnetic_order": "none"}, "notes_on_the_results": {"notes": ["The same calculation in plain r²SCAN gives a mean of 777.19 eV. Part of that difference is the core's own, and alike in all of the element's crystals."]}, "run_times": {"this_property": ["HSE06 single point (24 atoms, 12 k-points): 21 s on 16 vCPUs (AMD EPYC).", "r²SCAN DFPT permittivity and Born charges with their ground state (24 atoms, 24 k-points, 24-point k-mesh for the density and further k-points of its own for the field's response): 27 s on 16 vCPUs (AMD EPYC).", "pydefect, image-charge correction: 2 s on 4 vCPUs (AMD EPYC).", "HSE06 ΔSCF core-level binding energy from a ground state and a spin-polarised core-hole run, 2 runs (72 atoms, 4 k-points): 33 min each on 32 vCPUs (AMD EPYC).", "r²SCAN single point (24 atoms, 12 k-points): 14 s on 4 vCPUs (AMD EPYC).", "r²SCAN ΔSCF core-level binding energy from a ground state and a spin-polarised core-hole run, 2 runs (72 atoms, 4 k-points): 88 s to 1.7 min each on 16 vCPUs (AMD EPYC).", "Together these used 36 vCPU-hours."]}}